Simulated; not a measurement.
{"formula": "Cs3Nd2SmS6", "space_group": "C2/m", "property": "refractive index and optical absorption", "method": {"name": "r²SCAN+rVV10 by independent particles, moved to HSE06's gap, without excitons, local fields, phonons or spin–orbit coupling", "program": "our DFT code", "known_error": "We have no test with 4f electrons held in the core, and in our tests on 54 other crystals with direct gaps over 1.2 eV, it missed the refractive index measured below the gap by 3% on average."}, "notes": ["The 4f electrons of Nd and Sm are held in the core, so every transition from or to them is missing, and the real crystal can absorb light below these onsets.", "The onsets share the error of HSE06's gap. In our tests on six semiconductors with 4f electrons in the core, HSE06's gap was narrower than the measured one, mostly an edge of absorption, by 0.35 eV on average and by up to 0.6.", "Coordinates of k are in the reciprocal axes of the conventional cell.", "The remaining notes are on the crystal's structure and ground state.", "Nd and Sm are calculated as trivalent, with their 4f electrons held in the core, so those moments and levels are left out. Their PAW files are pslibrary's, regenerated with an added f projector that was set by agreement with VASP.", "Sm's empty 4f level may really lie below the conduction band, and narrow the gap.", "The gap in r²SCAN+rVV10 is usually too narrow, unless a real 4f level lies inside it."], "structure": {"cell": {"a": 7.251, "b": 12.559, "c": 8.409, "beta": 106.71}, "sites": [["Cs", "2a", 0, 0, 0], ["Cs", "4g", 0, 0.3327, 0], ["Nd", "4h", 0, 0.1667, 0.5], ["Sm", "2d", 0, 0.5, 0.5], ["S", "4i", 0.2329, 0, 0.688], ["S", "8j", 0.2276, 0.3351, 0.6879]], "relaxed_in": "r²SCAN+rVV10", "starting_structure": "a calculated one from the Alexandria database"}, "values": {"refractive_index_at_long_wavelengths": 2.18, "electronic_permittivity": 4.75, "refractive_index_at_589_nm": 2.29, "refractive_index_at_589_nm_by_polarisation": {"perpendicular to the ab plane": 2.22, "along b": 2.32, "along a": 2.32}, "birefringence_at_long_wavelengths": 0.075, "birefringence_at_589_nm": 0.096, "abbe_number": 14, "onset_of_direct_absorption_at_1_per_μm_eV": 3.41, "onset_above_band_gap_eV": 0.42, "onset_of_direct_absorption_at_10_per_μm_eV": 3.57, "direct_absorption_at_589_nm_per_μm": 0, "efficiency_of_an_ideal_solar_cell_0.5_μm_thick_by_direct_absorption_percent": 1.5}, "ground_state": {"method": "r²SCAN+rVV10", "program": "our DFT code", "energy_above_hull_meV_per_atom": 2, "magnetic_order_without_4f_moments": "none"}, "notes_on_the_results": {"notes": ["Every transition is moved up by 0.62 eV, which makes the least direct gap 3.27 eV, as in HSE06. The band gap in HSE06 is 2.99 eV, and without phonons nothing is absorbed between the two.", "The transition across r²SCAN+rVV10's least direct gap, at a point near k = (0.5, 0.39, −0.5), is forbidden or nearly so: its Kane energy 2|p|²/m is under 0.01 eV. The first transition at that point whose mean Kane energy is 1 eV or more lies 0.20 eV higher.", "The polarisations' onsets lie close together: their spread, from where one reaches 1 per μm to where all do, is 0.03 eV.", "Up to 10 eV, the mean ε₂, smoothed by 0.1 eV, has peaks of 5.3 at 4.4 eV and 9.1 at 7.5 eV.", "Sunlight (AM1.5G) offers 1.9 mA/cm² above the band gap of 2.99 eV, of which a film 500 nm thick on a mirror, with no reflection at its front, absorbs 0.6 by direct transitions. With only the radiative loss of a perfect absorber with that gap, a film's efficiency would be 1.5%."]}, "run_times": {"this_property": ["Our DFT code, HSE06 single point with band energies (12 atoms, 30 k-points, bands at 7 k-points): 4.1 min on 16 vCPUs (Intel Xeon).", "Our DFT code, r²SCAN+rVV10 single point with independent-particle optics (12 atoms, 48 k-points, 128 bands, k·p interpolation between the k-points): 2.3 min on 4 vCPUs (Intel Xeon).", "Our DFT code, r²SCAN+rVV10 single point with independent-particle optics (12 atoms, 48 k-points, 1 k-point for the optics, 42 empty bands): 49 s on 4 vCPUs (Intel Xeon).", "Together these used 78 vCPU-minutes."]}}